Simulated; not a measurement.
{"formula": "Ni2AgZn9", "space_group": "P4/mmm", "property": "relaxed structure and formation energy", "method": {"name": "r²SCAN", "program": "dft", "known_error": "On alloys and other crystals with few anions or none in our tests, it missed measured formation enthalpies by 0.05 eV per atom and volumes by 1.5% on average. Its competing phases and elements may have used any of our builds. Put on one zero, their energies agreed within 0.13 meV per atom in nine of ten, but about one magnetic run in fifty ended in another state."}, "notes": ["A learned potential took the relaxation's first steps, and DFT finished it. No distortion of lower symmetry was looked for, except any that an order of spins or orbitals brings, so the crystal may be unstable against one.", "The hull is built from a list of measured and predicted phases of these elements, in the same method. Most of those were relaxed by a learned potential and then loosely by DFT, which in a few left the potential's cell as it was.", "In our tests the cohesive energies of 22 transition metals missed by 0.4 eV per atom on average, and a compound carries its elements' errors in proportion.", "The states at the Fermi level are averaged over about 0.1 eV.", "A label such as Zn1 counts that element's sites, in the structure's order.", "The formation energy is relative to ferromagnetic fcc Ni, fcc Ag and hcp Zn.", "Our list of phases has no other structure of this formula, so none was compared."], "values": {"formation_energy_eV_per_atom": -0.108, "energy_above_hull_meV_per_atom": 57, "cohesive_energy_eV_per_atom": 2.23, "band_gap_eV": 0.0, "states_at_fermi_level_per_eV_per_atom": 0.29, "unenhanced_sommerfeld_coefficient_mJ_per_K2_per_mol_of_atoms": 0.68, "density_g_per_cm3": 8.46, "volume_Å3_per_atom": 13.31, "magnetic_order": "none", "dimensions_of_bonding": 3, "is_polar": false, "nearest_neighbours_Å": {"Ni–Zn": 2.59, "Zn–Zn": 2.59, "Ag–Zn": 2.66}, "neighbours": {"Ni": "12 Zn (4 at 2.59, 4 at 2.60 and 4 at 2.66 Å) [cuboctahedron]", "Ag": "12 Zn (4 at 2.66 and 8 at 2.79 Å) [cuboctahedron]", "Zn1": "4 Ag at 2.66 Å and 8 Zn at 2.79 Å [cuboctahedron]", "Zn2": "4 Ni at 2.60 Å and 8 Zn (4 at 2.60 and 4 at 2.66 Å) [cuboctahedron]", "Zn3": "8 Zn (4 at 2.59 and 4 at 2.60 Å) and 4 Ni at 2.66 Å [cuboctahedron]", "Zn4": "8 Zn (2 at 2.59, 4 at 2.66 and 2 at 2.79 Å), 2 Ni at 2.59 Å and 2 Ag at 2.79 Å [cuboctahedron]"}, "shortest_distances_of_other_pairs_Å": {"Ni–Ni": 3.58, "Ag–Ag": 3.76, "Ni–Ag": 3.84}, "lowest_mixture_of_other_formulas": [{"formula": "Ni2Zn11", "space_group": "I-43m", "share_of_atoms": 0.464, "formation_energy_eV_per_atom": -0.168, "structure_is_from": "the Materials Project"}, {"formula": "Ni16Zn53", "space_group": "Cmce", "share_of_atoms": 0.411, "formation_energy_eV_per_atom": -0.201, "structure_is_from": "the Materials Project"}, {"formula": "Ag2Zn", "space_group": "P-62m", "share_of_atoms": 0.125, "formation_energy_eV_per_atom": -0.038, "structure_is_from": "Alexandria"}], "energy_above_that_mixture_meV_per_atom": 57}, "structure": {"cell": {"a": 3.765, "c": 11.265}, "sites": [["Ni", "2g", 0, 0, 0.3409], ["Ag", "1a", 0, 0, 0], ["Zn", "1c", 0.5, 0.5, 0], ["Zn", "2e", 0, 0.5, 0.5], ["Zn", "2h", 0.5, 0.5, 0.3402], ["Zn", "4i", 0, 0.5, 0.1825]], "relaxed_in": "r²SCAN", "before_relaxation": {"source": "a calculated one from the Alexandria database", "space_group": "P4/mmm", "cell": {"a": 3.892, "c": 11.087}, "sites": [["Ni", "2g", 0, 0, 0.3413], ["Ag", "1a", 0, 0, 0], ["Zn", "1c", 0.5, 0.5, 0], ["Zn", "2e", 0, 0.5, 0.5], ["Zn", "2h", 0.5, 0.5, 0.3399], ["Zn", "4i", 0, 0.5, 0.1829]]}}, "notes_on_the_results": {"notes": ["No lower state came from starting with parallel or opposed spins. The first, coarse run had moments, which died in the relaxation."]}, "run_times": {"relaxation_and_ground_state": ["The learned potential PET-OMat, first guess at the structure, which DFT may not use (12 atoms): 8 s on 4 vCPUs (Intel Xeon).", "r²SCAN single point, 9 runs (12 atoms): from 8 s (196 k-points, light settings) to 20 s (196 k-points, spin-polarised, light settings) on 4 vCPUs (AMD EPYC), summing to 2.1 min.", "r²SCAN single point, 4 runs (24 atoms, spin-polarised, light settings): from 10 s (100 k-points) to 18 s (128 k-points) on 16 vCPUs (AMD EPYC), summing to 53 s.", "r²SCAN relaxation, 3 runs (12 atoms): from 15 s (588 k-points, 5 steps) to 32 s (256 k-points, spin-polarised, 12 steps) on 16 vCPUs (AMD EPYC), summing to 74 s.", "r²SCAN single point with band energies (12 atoms, 288 k-points, bands at 149 k-points): 7 s on 16 vCPUs (AMD EPYC).", "Together these used 45 vCPU-minutes."]}}